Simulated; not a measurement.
{"formula": "Fe2RuI8", "space_group": "C2/m", "property": "band gap", "method": {"name": "HSE06, without phonons or spin–orbit coupling", "program": "dft", "known_error": "In our tests on 44 magnetic insulators of 3d metals, HSE06 missed the measured gap, mostly an edge of absorption, by 0.7 eV on average, and was usually too wide."}, "notes": ["Whether the gap is direct is judged in the zone of the magnetic cell, which is twice as large as the crystal's primitive cell and folds its bands.", "Spin–orbit coupling, which is left out, may narrow this gap.", "In our tests on 207 iodides, it took 0.2 eV off the gap in the median, and up to 0.5.", "HSE06 can hold up moments and open a false gap in a compound that is really a metal, as many with one d electron or a mixed valence are.", "An atomic sphere holds only a third to three quarters of a 4d or 5d ion's spin.", "The remaining notes are on the crystal's structure and ground state.", "The magnetic orders were compared without spin–orbit coupling, which is strong on Ru, and can change which is lowest.", "r²SCAN+U+rVV10 can choose the wrong magnetic order, or give one to a crystal that really has none."], "caution": "The crystal's structure or ground state is in some doubt; see the notes after the results.", "values": {"band_gap_eV": 1.42, "gap_type": "indirect, but nearly direct", "least_direct_gap_eV": 1.44, "band_gap_with_spin_orbit_eV": null, "sizes_of_the_largest_moments_within_atomic_spheres_μB": {"Fe": 3.81, "Ru": 0.29, "I": 0.13}}, "structure": {"cell": {"a": 14.138, "b": 8.467, "c": 6.591, "beta": 89.82}, "sites": [["Fe", "4i", 0.1606, 0, 0.3856], ["Ru", "2a", 0, 0, 0], ["I", "4i", 0.1632, 0, 0.7823], ["I", "4i", 0.3347, 0, 0.3006], ["I", "8j", 0.0727, 0.2377, 0.2314]], "relaxed_in": "r²SCAN+U+rVV10 (U = 2.5 eV on Fe)", "starting_structure": "a calculated one from the Alexandria database"}, "ground_state": {"method": "r²SCAN+U+rVV10", "program": "dft", "energy_above_hull_meV_per_atom": 101, "band_gap_eV": 0.3, "band_gap_with_spin_orbit_eV": 0.28, "magnetic_order": "antiferromagnetic"}, "notes_on_the_results": {"notes": ["HSE06 with spin–orbit coupling isn't set up here for magnets. The change that the coupling makes in r²SCAN+U+rVV10 would leave a gap of 1.40 eV, but what it does to this partly filled shell there needn't hold in HSE06.", "The remaining notes are on the crystal's structure and ground state.", "The ground state's band edges weren't searched for again with spin–orbit coupling, so its gap with that may be too wide."]}, "run_times": {"this_property": ["HSE06 single point with band energies (22 atoms, 18 k-points, bands at 6 k-points, spin-polarised): 2.6 min on 32 vCPUs (Intel Xeon)."]}}